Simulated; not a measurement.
{"material": "Re2N", "space_group": "P6_3/mmc (194)", "method": "Plane-wave PAW DFT in our DFT code, on a perfect, fully ordered crystal, which may really be disordered, or stable only at another pressure or temperature. The main method, r²SCAN, relaxed it at 0 K within its space group, and searched its primitive cell for a lower electronic or magnetic state. Its Fermi surface is in r²SCAN, PBEsol, LAK (the meta-GGA of Lebeda, Aschebrock and Kümmel), HSE06 and r²SCAN with spin–orbit coupling, all from that structure and any moments, with no further search. Spin–orbit coupling is left out unless it's named. The interpolated bands were cut into sheets at a row of energies, for a thermal mean at 295 K, and Chambers's formula was summed over the electrons' semiclassical orbits on them, without magnetic breakdown. Except in any section on phonons, the scattering isn't calculated. Every state is assumed to have either the same mean free path λ or the same relaxation time, whose size then cancels from the weak-field Hall coefficient. In r²SCAN with spin–orbit coupling the sheets are the program's coarser ones, since the run with the usual ones failed. The Hall tensors for assumed scattering in r²SCAN with spin–orbit coupling, at 295 K, and any bands' parts of them, come instead from further runs, in which our own code summed the weak-field limit of Chambers's formula over the sheets' triangles, with no orbits. Those sheets were cut at the usual accuracy, though in r²SCAN with spin–orbit coupling without the program's optional refinement.", "definitions": "The Hall tensor R is that of E = (R B) × J, and is negative for electrons. Its mean is a third of its trace. The Hall density is 1/|eR|, from that mean, and counts the carriers only for a single round pocket. ρλ is the resistivity times an equal path, and its mean is that of the mean conductivity. The Hall mobility is the size of the mean R over the mean resistivity, so in an anisotropic metal it mixes directions. It's left out where the anisotropy is extreme, or puts it above the mobility for every choice of axes. The ballistic conductance is per area of the named plane. x lies along a, y in the plane of a and b, and z at right angles to both.", "tests": "Our tests, as shares of a Hall tensor's largest component (or of 0.5e-10 m³/C, if that is more), for assumed scattering: in the main method, finer meshes and sheets moved about 4,000 metals' tensors at 0 K by a median 0.3%, about one in 100 by over 10%, and the worst by 56%. Our own sum over the triangles stands in for the orbits where the usual sheets failed, where ρλ differs over tenfold between directions, or where the tensors at 0 and 295 K lie very far apart. In PBEsol, VASP with BoltzTraP2 repeated 131 cells of up to 8 atoms within a median 2.5% for equal paths and 5% for equal times, though a tenth were over about 20% off, and the worst 73%. The finer settings moved the mean transverse magnetoresistance at 100 T nm by a median 0.3% of itself and up to 20%, where it's over 0.001%. HSE06's k-mesh is twice as coarse as the others', and neither it nor the phonons' meshes were tested.", "lab_check": "Our Hall coefficients missed their lab check, which was fixed beforehand for equal paths. In 15 nonmagnetic compounds at room temperature, two of them silicides and none an aluminide, the main method's differed from the measured ones by a median 59%, with one sign wrong, and 5 of 14 elements' signs were wrong too. For equal times the compounds' differed by 57%, with no sign wrong. With the phonons' own scattering they differed by 39%, with no sign wrong, in the 14 that gave a value. Most of the measurements are of films or were read off figures, and three doubtful ones were left out. Other studies of three of our worst misses, which we looked for only afterwards, differ from those used by up to tenfold and lie nearer to ours, so these figures may overstate our errors up to twofold.", "doubts": ["Some of these results are doubtful; see the notes after them."], "with_the_phonons'_scattering": "Its phonons weren't calculated, so its stability is unchecked too.", "Hall_coefficient_at_295_K_for_assumed_scattering_1e-10_m3_C": {"r²SCAN": {"equal_mean_free_paths": {"field along a": -1.31, "field along c": -2.11, "mean": -1.58}, "equal_relaxation_times": {"field along a": -1.24, "field along c": -2.2, "mean": -1.56}}, "PBEsol": {"equal_mean_free_paths": {"field along a": -0.049, "field along c": -2.03, "mean": -0.71}, "equal_relaxation_times": {"field along a": -0.613, "field along c": -2.12, "mean": -1.11}}, "LAK": {"equal_mean_free_paths": {"field along a": -1.87, "field along c": -2.17, "mean": -1.97}, "equal_relaxation_times": {"field along a": -1.53, "field along c": -2.25, "mean": -1.77}}, "HSE06": {"equal_mean_free_paths": {"field along a": -1.95, "field along c": -2.21, "mean": -2.04}, "equal_relaxation_times": {"field along a": -1.56, "field along c": -2.24, "mean": -1.78}}, "r²SCAN with spin–orbit coupling": {"equal_mean_free_paths": {"field along a": -0.99, "field along c": -2.06, "mean": -1.35}, "equal_relaxation_times": {"field along a": -1.15, "field along c": -2.16, "mean": -1.48}}}, "its_mean_for_equal_paths": {"sign": "All 5 methods with a value have it negative, though they share that assumption.", "range_across_methods_1e-10_m3_C": 1.33, "as_percent_of_their_mean_size": 87.0}, "from_that_mean": {"r²SCAN": {"sign": "as of electrons", "Hall_density_1e22_per_cm3": 3.95, "Hall_density_per_atom": 0.451, "Hall_mobility_for_each_nm_of_path_cm2_V_s": 1.44}, "PBEsol": {"sign": "as of electrons", "Hall_density_1e22_per_cm3": 8.79, "Hall_density_per_atom": 1.0, "Hall_mobility_for_each_nm_of_path_cm2_V_s": 0.695}, "LAK": {"sign": "as of electrons", "Hall_density_1e22_per_cm3": 3.17, "Hall_density_per_atom": 0.361, "Hall_mobility_for_each_nm_of_path_cm2_V_s": 1.75}, "HSE06": {"sign": "as of electrons", "Hall_density_1e22_per_cm3": 3.07, "Hall_density_per_atom": 0.35, "Hall_mobility_for_each_nm_of_path_cm2_V_s": 1.81}, "r²SCAN with spin–orbit coupling": {"sign": "as of electrons", "Hall_density_1e22_per_cm3": 4.63, "Hall_density_per_atom": 0.529, "Hall_mobility_for_each_nm_of_path_cm2_V_s": 1.21}}, "by_band_in_r²SCAN_for_equal_paths": {"about": "The bands near the Fermi level, upwards in energy, but for those with next to no part. Two that a screw axis sticks together on a face of the zone count as one.", "bands": [{"percent_of_the_conductivity": 2.0, "part_of_the_mean_Hall_coefficient_1e-10_m3_C": 0.45}, {"percent_of_the_conductivity": 46.0, "part_of_the_mean_Hall_coefficient_1e-10_m3_C": -0.441}, {"percent_of_the_conductivity": 44.1, "part_of_the_mean_Hall_coefficient_1e-10_m3_C": -0.95}, {"percent_of_the_conductivity": 7.9, "part_of_the_mean_Hall_coefficient_1e-10_m3_C": -0.637}]}, "magnetoresistance": {"about": "The rise of the resistivity in a field, in % and to no finer than 0.001, for equal paths. It depends only on the field times the path. A mean is over fields and currents along x, y and z. These values have no lab check.", "transverse_mean": {"r²SCAN": {"100 T nm": 0.98, "1000 T nm": 23.0}, "PBEsol": {"100 T nm": 1.2, "1000 T nm": 27.0}, "LAK": {"100 T nm": 0.86, "1000 T nm": 21.0}, "HSE06": {"100 T nm": 0.79, "1000 T nm": 20.0}, "r²SCAN with spin–orbit coupling": {"100 T nm": 1.3, "1000 T nm": 34.0}}, "longitudinal_mean": {"r²SCAN": {"100 T nm": 0.2, "1000 T nm": 2.6}, "PBEsol": {"100 T nm": 0.27, "1000 T nm": 3.8}, "LAK": {"100 T nm": 0.18, "1000 T nm": 2.3}, "HSE06": {"100 T nm": 0.17, "1000 T nm": 2.2}, "r²SCAN with spin–orbit coupling": {"100 T nm": 0.15, "1000 T nm": 2.1}}, "in_r²SCAN_at_100_T_nm": {"field along x": {"current along x": 0.25, "current along y": 0.6, "current along z": 2.3}, "field along y": {"current along x": 0.6, "current along y": 0.24, "current along z": 2.3}, "field along z": {"current along x": 0.067, "current along y": 0.067, "current along z": 0.12}}}, "Fermi_surface": {"r²SCAN": {"rho_lambda_1e-16_ohm_m2": {"along a": 10.1, "along c": 13.1, "mean": 10.9}, "mean_speed_1e5_m_s": 6.55, "ballistic_conductance_1e15_S_m2": {"(0001)": 0.58, "(10-10)": 0.69, "(11-20)": 0.701, "(10-11)": 0.707}}, "PBEsol": {"rho_lambda_1e-16_ohm_m2": {"along a": 9.85, "along c": 11.0, "mean": 10.2}, "mean_speed_1e5_m_s": 6.28, "ballistic_conductance_1e15_S_m2": {"(0001)": 0.667, "(10-10)": 0.718, "(11-20)": 0.725, "(10-11)": 0.741}}, "LAK": {"rho_lambda_1e-16_ohm_m2": {"along a": 10.2, "along c": 14.4, "mean": 11.3}, "mean_speed_1e5_m_s": 6.63, "ballistic_conductance_1e15_S_m2": {"(0001)": 0.536, "(10-10)": 0.678, "(11-20)": 0.691, "(10-11)": 0.692}}, "HSE06": {"rho_lambda_1e-16_ohm_m2": {"along a": 10.2, "along c": 14.1, "mean": 11.3}, "mean_speed_1e5_m_s": 7.58, "ballistic_conductance_1e15_S_m2": {"(0001)": 0.546, "(10-10)": 0.676, "(11-20)": 0.689, "(10-11)": 0.691}}, "r²SCAN with spin–orbit coupling": {"rho_lambda_1e-16_ohm_m2": {"along a": 10.0, "along c": 14.4, "mean": 11.2}, "mean_speed_1e5_m_s": 6.18, "ballistic_conductance_1e15_S_m2": {"(0001)": 0.519, "(10-10)": 0.685, "(11-20)": 0.695, "(10-11)": 0.701}}}, "at_0_K": {"Hall_coefficient_1e-10_m3_C": {"r²SCAN": {"equal_mean_free_paths": {"field along a": -1.45, "field along c": -2.12, "mean": -1.67}, "equal_relaxation_times": {"field along a": -1.27, "field along c": -2.21, "mean": -1.58}}}, "largest_change_of_a_component_with_finer_meshes_and_sheets_in_r²SCAN": {"equal_mean_free_paths": {"1e-10_m3_C": 0.003, "percent_of_the_largest_component": 0.1}, "equal_relaxation_times": {"1e-10_m3_C": 0.003, "percent_of_the_largest_component": 0.1}}}, "copper_calculated_likewise": {"Hall_coefficient_at_295_K_1e-10_m3_C": {"with_the_phonons'_scattering": {"r²SCAN": -0.399, "PBEsol": -0.389, "RPBE": -0.477}, "equal_mean_free_paths": {"r²SCAN": -0.357, "PBEsol": -0.358, "LAK": -0.35, "HSE06": -0.375}, "equal_relaxation_times": {"r²SCAN": -0.452, "PBEsol": -0.453, "LAK": -0.444, "HSE06": -0.472}}, "transverse_magnetoresistance_at_100_T_nm_percent": {"r²SCAN": 0.027, "PBEsol": 0.027, "LAK": 0.027, "HSE06": 0.028}}, "structure_in_r²SCAN": {"conventional_cell": {"lengths_A": [2.8393, 2.8393, 9.809], "angles_deg": [90.0, 90.0, 120.0]}, "primitive_vectors_A": [[2.8393, 0.0, 0.0], [-1.4197, 2.4589, 0.0], [0.0, 0.0, 9.809]], "fractional_sites": [["Re", 0.3333, 0.6667, 0.6055], ["Re", 0.6667, 0.3333, 0.1055], ["Re", 0.6667, 0.3333, 0.3945], ["Re", 0.3333, 0.6667, 0.8945], ["N", 0.3333, 0.6667, 0.25], ["N", 0.6667, 0.3333, 0.75]]}, "notes_on_the_results": {"doubts": ["In HSE06 the program warned of a possible lower state, with a gap or unpaired spins, though true metals can get that warning too. None was searched for."]}, "run_times": ["r²SCAN relaxation of the crystal, with a search for lower electronic states, in our DFT code (6 atoms): 58 s on 32 vCPUs (Intel Xeon).", "r²SCAN Fermi sheets at 295 K, with their orbits in a magnetic field, in our DFT code (6 atoms): 258 s on 16 vCPUs (Intel Xeon).", "r²SCAN Fermi sheets at 0 K, with their orbits in a magnetic field, in our DFT code, 2 runs (6 atoms): 18 to 56 s each on 16 vCPUs (AMD EPYC, Intel Xeon).", "PBEsol Fermi sheets at 295 K, with their orbits in a magnetic field, in our DFT code (6 atoms): 254 s on 16 vCPUs (AMD EPYC 9755).", "LAK Fermi sheets at 295 K, with their orbits in a magnetic field, in our DFT code (6 atoms): 119 s on 16 vCPUs (AMD EPYC).", "HSE06 Fermi sheets at 295 K, with their orbits in a magnetic field, in our DFT code (6 atoms): 177 s on 16 vCPUs (Intel Xeon).", "r²SCAN with spin–orbit coupling Fermi sheets at 295 K, with their orbits in a magnetic field, in our DFT code, in which at least one calculation stopped for want of memory: 229 s on 16 vCPUs (Intel Xeon).", "r²SCAN with spin–orbit coupling Fermi sheets at 295 K, with their orbits in a magnetic field, in our DFT code (6 atoms): 55 s on 16 vCPUs (Intel Xeon).", "r²SCAN with spin–orbit coupling Fermi sheets at 295 K, for the sum over their triangles, in our DFT code (6 atoms): 87 s on 16 vCPUs (Intel Xeon)."]}